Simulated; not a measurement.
{"material": "amorphous La₅₅Al₄₅ oxynitride with 27% N", "family": "amorphous high-κ oxides", "design": {"base": "Al", "second": "La", "second_percent": 55, "third": null, "third_percent": 0, "fourth": null, "fourth_percent": 0, "nitrogen": 27}, "nominal_atomic_percent": {"Al": 19.38, "La": 23.69, "N": 15.37, "O": 41.56}, "method": "One cell of this glass, which learned potentials quenched from the melt and DFT then relaxed. One cell's values scatter about the glass's. Springs kept the hot anions from pairing. So fast a quench leaves more disorder than a real glass has, and the composition may really crystallise or unmix. VASP then calculated the cells in r²SCAN+rVV10 at one k-point, without spin. A cell counts as relaxed if no force is over 0.15 eV/Å. A learned potential proposes how the ions follow a strain or a field, and directions in which it slides are pinned. That can leave one cell's modulus a fifth too high. The moduli are Voigt's averages, an upper bound. Neighbours are counted within 1.32 times the cation's usual distance to its three nearest anions, and their means are over the cations. The mean bond length averages each kind of bond's median. The formation energy is from the elements' crystals and molecules, whose runs had their own cutoff and k-meshes, with no correction. The electrons' responses are plain r²SCAN's. The spectrum is of independent electrons on a finer mesh, with the empty bands raised by HSE06's shift. Tauc's line is fitted where α is 30,000 to 200,000 per cm, and no gap is given where it ends well below the cells' lowest transitions. The index is at 633 nm, from ε∞ in a finite field, with that spectrum's dispersion.", "check_against_measurements": {"summary": "Against measurements on dense films and bulk glasses of oxides and oxynitrides, this method's mean error, and its root-mean-square error in a change, were: density 1% low and 5% (45 cases); Young's modulus 18% low and 21% (29 cases); index 1% high and 3% (34 cases); dielectric constant κ 3% low and 37% (76 cases); Tauc gap 13% low and 23% (31 cases, and 1 with no value). Over amorphous materials of all sorts, they were 1% high and 2% for 50 bond lengths, and 1% high and 13% for 53 coordination numbers. No formation energy or thermal conductivity was compared.", "properties": {"density": {"bar": "met", "least_change_taken_as_resolved": "12%"}, "Young's modulus": {"bar": "missed, with an error in a change of 21% (23% among films), against a bar of 11% and 64% for predicting no change", "least_change_taken_as_resolved": "26%"}, "refractive index": {"bar": "missed, with an error in a change of 4.1% among films, against a bar of 3.5% and 19% for predicting no change", "least_change_taken_as_resolved": "7%"}, "dielectric constant κ": {"bar": "missed, with an error in a change of 37% (45% among films), against a bar of 15% and 90% for predicting no change", "least_change_taken_as_resolved": "57%"}, "Tauc gap": {"bar": "missed, with an error in a change of 23%, against a bar of 9% and 39% for predicting no change", "least_change_taken_as_resolved": "26%"}, "mean bond length": {"bar": "missed, with an error in a change of 2.7% among films, against a bar of 2% and 22% for predicting no change", "least_change_taken_as_resolved": "4%"}, "mean coordination number": {"bar": "missed, with an error in a change of 13% (15% among films), against a bar of 10% and 69% for predicting no change", "least_change_taken_as_resolved": "17%"}}}, "known_limit": "In the comparison with measurements, five of nine films with much La or Zr had a calculated κ of 1.6 to 1.8 times the measured one, though two of LaLuO₃ had a third too little. So a rise in κ that comes from adding either may not be real.", "atoms_in_the_cell": {"Al": 19, "La": 24, "N": 15, "O": 42}, "density_g_per_cm3": 5.096, "youngs_modulus_gpa": 99.608, "mean_coordination": 5.349, "mean_bond_length_angstrom": 2.279, "formation_energy_ev_per_atom": -2.919, "static_dielectric_constant": 17.712, "refractive_index": 2.067, "tauc_gap_ev": 3.759, "bulk_modulus_gpa": 92.876, "shear_modulus_gpa": 37.695, "electronic_dielectric_constant": 4.1, "hse06_gap_between_levels_at_gamma_ev": 3.353, "failures": [], "structure_from_the_learned_potential": {"cubic_cell_side_angstrom": 11.565, "positions_angstrom": {"Al": [[5.85, 10.7, 3.177], [9.339, 3.62, 7.909], [6.245, 10.682, 8.796], [9.673, 6.638, 6.724], [11.441, 3.393, 9.261], [5.566, 2.624, 3.883], [0.298, 3.604, 3.094], [6.715, 3.979, 1.352], [3.105, 11.545, 9.628], [1.099, 9.482, 10.887], [7.956, 1.173, 6.975], [0.02, 6.621, 1.072], [8.285, 6.494, 1.524], [4.568, 2.528, 11.45], [2.551, 2.663, 5.175], [7.682, 8.175, 8.271], [6.743, 8.446, 5.926], [11.304, 10.479, 3.131], [2.029, 11.405, 6.746]], "La": [[0.555, 4.953, 6.505], [8.384, 4.267, 4.27], [9.326, 6.332, 10.011], [0.896, 8.496, 6.143], [3.143, 3.117, 8.757], [10.429, 10.035, 8.637], [2.203, 8.646, 2.446], [2.933, 4.556, 1.832], [6.62, 4.923, 7.202], [5.041, 10.956, 0.122], [10.862, 1.182, 5.871], [1.425, 6.651, 9.746], [9.564, 8.113, 3.904], [10.408, 3.707, 0.57], [5.811, 7.377, 2.897], [4.952, 11.128, 6.009], [5.439, 5.718, 10.627], [8.641, 0.958, 2.796], [7.94, 1.763, 10.24], [4.029, 8.431, 8.195], [2.903, 0.743, 2.864], [3.92, 5.594, 5.302], [8.585, 9.672, 0.222], [0.42, 0.679, 0.355]], "N": [[2.24, 10.931, 11.12], [9.684, 3.801, 9.706], [0.345, 8.953, 3.958], [7.922, 6.412, 3.301], [8.479, 7.988, 6.491], [7.113, 11.135, 10.376], [2.62, 0.882, 5.364], [0.605, 5.207, 2.164], [8.868, 8.617, 9.585], [9.044, 4.921, 6.698], [6.997, 2.934, 2.779], [6.28, 9.517, 4.499], [6.276, 9.188, 7.608], [1.181, 7.956, 0.45], [4.477, 10.409, 9.275]], "O": [[9.351, 0.385, 7.716], [9.422, 1.501, 0.545], [3.59, 3.979, 11.192], [7.12, 7.651, 0.815], [5.432, 0.772, 3.987], [2.341, 6.705, 6.666], [3.741, 6.993, 10.002], [1.296, 2.501, 2.072], [8.508, 1.537, 5.331], [1.195, 4.483, 8.754], [6.459, 0.425, 7.517], [1.181, 10.863, 2.193], [5.701, 6.939, 5.769], [2.312, 0.728, 8.242], [10.125, 3.249, 3.022], [8.166, 4.914, 0.702], [10.998, 2.939, 7.545], [6.255, 3.11, 11.392], [0.899, 3.298, 4.74], [0.547, 2.515, 10.572], [7.091, 6.543, 8.916], [9.711, 10.076, 2.409], [10.993, 10.304, 10.904], [4.276, 10.162, 2.448], [4.142, 1.432, 10.158], [9.881, 7.201, 1.283], [4.346, 1.542, 1.282], [0.356, 10.811, 6.715], [10.862, 6.761, 8.089], [3.516, 6.611, 3.26], [5.42, 5.222, 1.499], [6.915, 10.949, 1.815], [1.142, 8.899, 9.162], [7.826, 2.702, 7.885], [10.872, 6.717, 5.391], [3.723, 3.127, 3.82], [10.804, 0.47, 3.764], [5.937, 3.794, 5.216], [2.956, 9.873, 6.55], [11.316, 5.705, 11.101], [2.831, 3.804, 6.466], [5.007, 4.429, 8.69]]}}, "structure_relaxed_by_dft": {"cubic_cell_side_angstrom": 11.55, "positions_angstrom": {"Al": [[5.841, 10.682, 3.186], [9.329, 3.612, 7.894], [6.241, 10.681, 8.791], [9.667, 6.638, 6.711], [11.428, 3.394, 9.246], [5.552, 2.619, 3.887], [0.286, 3.604, 3.084], [6.702, 3.963, 1.344], [3.114, 11.524, 9.61], [1.123, 9.475, 10.878], [7.939, 1.188, 6.962], [0.012, 6.61, 1.051], [8.256, 6.487, 1.517], [4.57, 2.521, 11.419], [2.536, 2.656, 5.166], [7.67, 8.178, 8.263], [6.736, 8.435, 5.926], [11.292, 10.471, 3.135], [2.017, 11.384, 6.742]], "La": [[0.546, 4.939, 6.501], [8.374, 4.26, 4.258], [9.33, 6.326, 9.994], [0.889, 8.473, 6.184], [3.133, 3.115, 8.746], [10.403, 10.04, 8.645], [2.18, 8.604, 2.456], [2.918, 4.516, 1.801], [6.632, 4.93, 7.189], [5.022, 10.922, 0.125], [10.857, 1.18, 5.85], [1.457, 6.651, 9.733], [9.555, 8.1, 3.917], [10.384, 3.695, 0.549], [5.787, 7.409, 2.867], [4.943, 11.108, 6.023], [5.45, 5.7, 10.612], [8.626, 0.957, 2.777], [7.926, 1.73, 10.192], [4.074, 8.386, 8.176], [2.89, 0.727, 2.87], [3.914, 5.575, 5.299], [8.584, 9.655, 0.242], [0.441, 0.684, 0.352]], "N": [[2.262, 10.92, 11.112], [9.671, 3.812, 9.687], [0.342, 8.955, 3.983], [7.891, 6.422, 3.303], [8.465, 7.973, 6.489], [7.112, 11.119, 10.369], [2.574, 0.871, 5.345], [0.582, 5.209, 2.155], [8.858, 8.605, 9.58], [9.058, 4.919, 6.69], [6.992, 2.927, 2.783], [6.269, 9.488, 4.495], [6.291, 9.215, 7.592], [1.171, 7.948, 0.453], [4.484, 10.38, 9.262]], "O": [[9.32, 0.402, 7.742], [9.411, 1.466, 0.521], [3.572, 3.964, 11.153], [7.09, 7.647, 0.812], [5.418, 0.759, 3.985], [2.337, 6.687, 6.672], [3.768, 7.018, 10.035], [1.282, 2.498, 2.066], [8.504, 1.539, 5.324], [1.187, 4.485, 8.744], [6.442, 0.45, 7.517], [1.177, 10.841, 2.188], [5.662, 6.943, 5.847], [2.353, 0.73, 8.218], [10.101, 3.24, 3.006], [8.14, 4.914, 0.692], [10.987, 2.935, 7.533], [6.25, 3.105, 11.363], [0.889, 3.3, 4.727], [0.552, 2.501, 10.542], [7.041, 6.571, 8.909], [9.703, 10.065, 2.411], [11.0, 10.291, 10.892], [4.284, 10.116, 2.439], [4.169, 1.41, 10.136], [9.844, 7.182, 1.21], [4.325, 1.577, 1.292], [0.339, 10.803, 6.739], [10.875, 6.805, 8.051], [3.516, 6.59, 3.249], [5.399, 5.191, 1.497], [6.916, 10.918, 1.832], [1.176, 8.889, 9.152], [7.81, 2.719, 7.858], [10.852, 6.696, 5.374], [3.719, 3.122, 3.829], [10.792, 0.483, 3.744], [5.925, 3.783, 5.222], [2.95, 9.854, 6.553], [11.324, 5.691, 11.069], [2.813, 3.787, 6.461], [5.001, 4.43, 8.66]]}}, "run_times": ["melt and quench on the learned potential PET-MAD-S 1.6 (with VASP's single points, to correct its pressure), 6 runs (100 to 102 atoms): 6,630 to 7,653 s each on 4 vCPUs (AMD EPYC).", "r²SCAN+rVV10 relaxation in VASP, 6 runs (100 to 102 atoms): 442 to 1,111 s each on 16 vCPUs (AMD EPYC, Intel Xeon).", "r²SCAN response to a field in VASP, 4 runs (100 to 102 atoms): 1,927 to 4,717 s each on 16 vCPUs (AMD EPYC, Intel Xeon).", "r²SCAN+rVV10 force constants in VASP, 4 runs (100 to 102 atoms): 806 to 1,756 s each on 16 vCPUs (AMD EPYC, Intel Xeon).", "r²SCAN+rVV10 elastic constants in VASP, 6 runs (100 to 102 atoms): 2,062 to 4,326 s each on 16 vCPUs (AMD EPYC).", "HSE06 levels in VASP, 4 runs (100 to 102 atoms): 271 to 478 s each on 16 vCPUs (AMD EPYC, Intel Xeon).", "r²SCAN optical spectrum in VASP, 4 runs (100 to 102 atoms): 1,029 to 1,583 s each on 16 vCPUs (AMD EPYC, Intel Xeon)."]}